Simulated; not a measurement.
{"formula": "C3H10NO3P", "space_group": "P2_1", "property": "Bader charges", "method": {"name": "r²SCAN+rVV10, with Bader's analysis of the density", "program": "our DFT code", "known_error": "In our tests on over 100 crystals, our DFT code's and VASP's mean charges of an element differed by 0.01 e in the median, and by about 0.3 e at most, in perchlorates, where our DFT code's match a calculation with all the electrons."}, "notes": ["Sites are numbered by element in the order of the structure's list, and are given only where an element's atoms differ by 0.05 e or more.", "A Bader charge is not an oxidation state: in a salt it's usually smaller, and in an alloy it also counts how the atoms share the space.", "Our own script averages the atoms' charges, and gives any maximum of the density on a bond between two like atoms of a non-metal or metalloid to those atoms.", "The remaining notes are on the crystal's structure and ground state.", "In a crystal of molecules, the gap in r²SCAN+rVV10 was typically 35 to 45% narrower than by G₀W₀ in our tests."], "structure": {"cell": {"a": 9.326, "b": 6.21, "c": 10.539, "beta": 105.37}, "sites": [["C", "2a", 0.1023, 0, 0.0606], ["C", "2a", 0.1969, 0.8269, 0.737], ["C", "2a", 0.204, 0.1507, 0.1586], ["C", "2a", 0.2262, 0.0788, 0.3011], ["C", "2a", 0.3346, 0.8371, 0.8527], ["C", "2a", 0.3653, 0.6301, 0.9331], ["H", "2a", -0.0045, 0.981, 0.0838], ["H", "2a", 0.0405, 0.6876, 0.2707], ["H", "2a", 0.0814, 0.065, 0.9613], ["H", "2a", 0.1012, 0.7764, 0.7718], ["H", "2a", 0.1106, 0.6354, 0.5687], ["H", "2a", 0.1183, 0.0571, 0.3221], ["H", "2a", 0.1507, 0.8397, 0.0625], ["H", "2a", 0.1562, 0.3128, 0.1488], ["H", "2a", 0.2486, 0.5168, 0.6783], ["H", "2a", 0.2644, 0.4012, 0.3589], ["H", "2a", 0.2674, 0.5785, 0.9636], ["H", "2a", 0.287, 0.2266, 0.4867], ["H", "2a", 0.288, 0.718, 0.5858], ["H", "2a", 0.3124, 0.1639, 0.1372], ["H", "2a", 0.3189, 0.9702, 0.9156], ["H", "2a", 0.3986, 0.4981, 0.8785], ["H", "2a", 0.4186, 0.2513, 0.4117], ["H", "2a", 0.4304, 0.8809, 0.8163], ["H", "2a", 0.4546, 0.656, 1.0222], ["H", "2a", 0.458, 0.2638, 0.7018], ["P", "2a", 0.1465, 0.0867, 0.653], ["P", "2a", 0.3229, 0.8218, 0.3443], ["O", "2a", 0.0453, 0.0348, 0.5208], ["O", "2a", 0.0699, 0.2163, 0.746], ["O", "2a", 0.2089, 0.6464, 0.2939], ["O", "2a", 0.2867, 0.211, 0.653], ["O", "2a", 0.3962, 0.816, 0.4903], ["O", "2a", 0.441, 0.8279, 0.2614], ["N", "2a", 0.2135, 0.6646, 0.6377], ["N", "2a", 0.304, 0.2489, 0.3939]], "relaxed_in": "r²SCAN+rVV10", "starting_structure": "a measured one from the Crystallography Open Database"}, "values": {"mean_charges_e": {"C": -0.1, "H": 0.24, "P": 3.66, "O": -1.52, "N": -1.18}, "charges_of_unlike_sites_e": {"C1": -0.03, "C2": -0.28, "C3": 0.03, "C4": -0.32, "C5": 0.04, "C6": -0.02, "H1": 0.01, "H2": 0.67, "H3": 0.03, "H4": 0.04, "H5": 0.55, "H6": 0.09, "H7": 0.02, "H8": 0.03, "H9": 0.48, "H10": 0.52, "H11": 0.01, "H12": 0.51, "H13": 0.52, "H14": 0.02, "H15": 0.03, "H16": 0.02, "H17": 0.5, "H18": 0.01, "H19": 0.03, "H20": 0.68, "O1": -1.54, "O2": -1.48, "O3": -1.53, "O4": -1.54, "O5": -1.54, "O6": -1.48}, "mean_basin_volumes_Å3": {"C": 9.0, "H": 4.9, "P": 3.5, "O": 17.7, "N": 13.1}}, "ground_state": {"method": "r²SCAN+rVV10", "program": "our DFT code", "energy_above_hull_meV_per_atom": 69, "magnetic_order": "none"}, "run_times": {"this_property": ["Our DFT code, r²SCAN+rVV10 single point with Bader charges (72 atoms, 72 k-points): 44 s on 16 vCPUs (AMD EPYC)."]}}